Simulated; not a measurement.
{"formula": "BaGeF6", "space_group": "R-3m", "property": "electronic permittivity and Born charges", "method": {"name": "HSE06 perturbation theory, with the ions held, on the structure from r²SCAN", "program": "dft", "known_error": "In our tests of HSE06 on 19 crystals without moments, the electronic permittivity was typically 2% from the measured one, and at worst 35% too low."}, "notes": ["The indices and the reflectance, at normal incidence, hold well below the gap and above the vibrations, and the polarisability is by Clausius and Mossotti's relation. A single permittivity is a mean over directions, and the single index and the reflectance follow from the mean electronic permittivity. The principal indices are listed lowest first, and the birefringence is their spread.", "Tensors have x along a and y in the plane of a and b, and a Born tensor is that of the atom at its site's listed position, with a row for each direction of the field.", "The remaining notes are on the crystal's structure and ground state.", "The gap of a halide in r²SCAN is typically 25 to 35% too narrow, by our tests."], "caution": "Some of these results are doubtful; see the notes after them.", "values": {"electronic_permittivity": 2.2, "refractive_index": 1.48, "principal_refractive_indices": [1.474, 1.474, 1.498], "birefringence": 0.024, "reflectance_below_the_gap": 0.038, "electronic_polarisability_Å3_per_formula_unit": 7.53, "electronic_permittivity_tensor": [[2.17, 0, 0], [0, 2.17, 0], [0, 0, 2.24]], "born_charges_e": [{"site": "Ba", "mean": 2.71, "tensor": [[2.7, 0, 0], [0, 2.7, 0], [0, 0, 2.72]]}, {"site": "Ge", "mean": 3.67, "tensor": [[3.55, 0, 0], [0, 3.55, 0], [0, 0, 3.91]]}, {"site": "F", "mean": -1.06, "tensor": [[-1.22, 0.31, -0.2], [0.31, -0.86, 0.12], [-0.2, 0.12, -1.11]]}]}, "structure": {"cell": {"a": 7.341, "c": 7.108}, "sites": [["Ba", "3a", 0, 0, 0], ["Ge", "3b", 0, 0, 0.5], ["F", "18h", 0.1137, 0.8863, 0.6515]], "relaxed_in": "r²SCAN", "starting_structure": "a measured one from the Crystallography Open Database"}, "ground_state": {"method": "r²SCAN", "program": "dft", "energy_above_hull_meV_per_atom": 0, "magnetic_order": "none"}, "notes_on_the_results": {"notes": ["The structure's stability wasn't tested in HSE06. In r²SCAN a vibration at Γ is imaginary, at 34i cm⁻¹."]}, "run_times": {"this_property": ["HSE06 single point (8 atoms, 3×3×3 k-mesh): 6 s on 16 vCPUs (AMD EPYC).", "HSE06 DFPT permittivity and Born charges with their ground state (8 atoms, 3×3×3 k-mesh, 4×4×4 k-mesh for the field's response in a reduced basis, 3×3×3 k-mesh for the exact exchange in that response): 5.0 min on 16 vCPUs (AMD EPYC).", "Together these used 82 vCPU-minutes."]}}